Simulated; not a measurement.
{"formula": "Cs3Sb2Br3Cl6", "space_group": "P-3m1", "property": "effective masses", "method": {"name": "r²SCAN+rVV10 without spin–orbit coupling or phonons, as the bare bands' conductivity masses, averaged over each edge's carriers at 300 K", "program": "The DFT code and BoltzTraP2 26.3.1", "known_error": "In our tests against HSE06 with spin–orbit coupling, r²SCAN's mean masses were 8% off for the electrons of 12 semiconductors and 13% off for the holes of nine, which were mostly too light."}, "notes": ["A carrier's mass is the harmonic mean over directions.", "The distance to the next band is the least at one k-point, among the states within 0.1 eV of the edge.", "Spin–orbit coupling on its heavy atoms can change the masses markedly.", "Coordinates of k are in the reciprocal axes of the conventional cell.", "The remaining notes are on the crystal's structure and ground state.", "The gap of a halide in r²SCAN+rVV10 is typically 25 to 35% too narrow, by our tests.", "With spin–orbit coupling a gap in r²SCAN+rVV10 is usually too narrow, so it needn't be nearer the real one than the gap without."], "values": {"electron_mass_mₑ": 0.83, "electron_masses_by_direction_mₑ": {"in the ab plane": 1.0, "along c": 0.6}, "electron_density_of_states_mass_mₑ": 2.6, "effective_density_of_conduction_states_at_300_K_per_cm3": 1e+20, "conduction_bottom_at": "near k = (0, 0.11, 0.44)", "distance_to_the_next_conduction_band_eV": 0.0, "hole_mass_mₑ": 0.85, "hole_masses_by_direction_mₑ": {"in the ab plane": 1.3, "along c": 0.52}, "hole_density_of_states_mass_mₑ": 0.94, "effective_density_of_valence_states_at_300_K_per_cm3": 2.3e+19, "valence_top_at": "Γ", "distance_to_the_next_valence_band_eV": 1.44}, "structure": {"cell": {"a": 7.662, "c": 9.451}, "sites": [["Cs", "1a", 0, 0, 0], ["Cs", "2d", "1/3", "2/3", 0.3359], ["Sb", "2d", "1/3", "2/3", 0.7989], ["Br", "3e", 0.5, 0, 0], ["Cl", "6i", 0.1743, 0.8257, 0.6553]], "relaxed_in": "r²SCAN+rVV10", "starting_structure": "a calculated one, made by putting other elements into a structure from the Materials Project or the Crystallography Open Database and relaxing it with the learned potential PET-OMat"}, "ground_state": {"method": "r²SCAN+rVV10", "program": "dft", "energy_above_hull_meV_per_atom": 13, "magnetic_order": "none"}, "run_times": {"this_property": ["r²SCAN+rVV10 single point with band energies, 6 runs (14 atoms, 18 k-points): from 7 s (bands at 24 k-points) to 30 s (bands at 320 k-points) on 16 vCPUs, summing to 1.7 min.", "r²SCAN+rVV10 single point with band energies (14 atoms, 18 k-points, bands at 1 k-point): 11 s on 4 vCPUs (Intel Xeon).", "BoltzTraP2, band interpolation and Boltzmann transport (14 atoms, 4 bands, 477 irreducible k-points): 12 s on 4 vCPUs (AMD EPYC).", "Together these used 28 vCPU-minutes."]}}